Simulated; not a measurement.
{"formula": "PO2F", "space_group": "P2_12_12_1", "property": "infrared spectrum", "method": {"name": "r²SCAN+rVV10, from the harmonic vibrations at Γ and the Born charges, with the response to a field in r²SCAN", "program": "dft", "known_error": "In our tests of r²SCAN on 200 measured infrared and Raman lines of 41 crystals, half of the frequencies were within 1.6% and nine in ten within 7%, soft ones worst, but no intensity was compared with a measurement."}, "notes": ["By symmetry, the optical modes are 12A, seen in Raman spectra alone; and 11B1 + 11B2 + 11B3, seen in both Raman and infrared spectra.", "Only a few kinds of bond are examined in naming a mode's motion, so it may also stretch others.", "The lines are at their harmonic, transverse frequencies. Stability away from Γ wasn't calculated. Intensities are areas, averaged over directions and for a mole of the formula as it's written. A relative one has the largest as 100, and is null where symmetry forbids the line. Brackets give the direction of the field that is absorbed. Only the main shares of the kinetic energy are given.", "The remaining notes are on the crystal's structure and ground state.", "The gap in r²SCAN+rVV10 is typically 20 to 30% too narrow, by our tests."], "caution": "The crystal's structure or ground state is in some doubt; see the notes after the results.", "values": {"infrared_active_lines": 33, "strongest_line_cm-1": 971, "its_intensity_km_per_mol": 516, "total_intensity_km_per_mol": 2323, "highest_polar_longitudinal_frequency_cm-1": 1428, "lines": [{"frequency_cm-1": 55, "symmetry": "B2 (∥ b)", "relative_intensity": 0, "raman_active": true, "kinetic_energy": "O 75%"}, {"frequency_cm-1": 63, "symmetry": "B1 (∥ c)", "relative_intensity": 0, "raman_active": true, "kinetic_energy": "P 37%, O 36%, F 27%"}, {"frequency_cm-1": 70, "symmetry": "A", "relative_intensity": null, "raman_active": true, "kinetic_energy": "O 65%, F 25%"}, {"frequency_cm-1": 75, "symmetry": "A", "relative_intensity": null, "raman_active": true, "kinetic_energy": "F 41%, P 32%, O 27%"}, {"frequency_cm-1": 96, "symmetry": "B3 (∥ a)", "relative_intensity": 0, "raman_active": true, "kinetic_energy": "O 48%, F 41%"}, {"frequency_cm-1": 96, "symmetry": "A", "relative_intensity": null, "raman_active": true, "kinetic_energy": "O 51%, F 31%, P 19%"}, {"frequency_cm-1": 109, "symmetry": "B1 (∥ c)", "relative_intensity": 0, "raman_active": true, "kinetic_energy": "O 60%, F 36%"}, {"frequency_cm-1": 113, "symmetry": "B2 (∥ b)", "relative_intensity": 0, "raman_active": true, "kinetic_energy": "F 48%, P 27%, O 25%"}, {"frequency_cm-1": 135, "symmetry": "B3 (∥ a)", "relative_intensity": 0, "raman_active": true, "kinetic_energy": "O 48%, F 46%"}, {"frequency_cm-1": 186, "symmetry": "B3 (∥ a)", "relative_intensity": 3, "raman_active": true, "kinetic_energy": "O 73%"}, {"frequency_cm-1": 199, "symmetry": "A", "relative_intensity": null, "raman_active": true, "kinetic_energy": "O 62%, F 27%"}, {"frequency_cm-1": 251, "symmetry": "B1 (∥ c)", "relative_intensity": 0, "raman_active": true, "kinetic_energy": "O 71%, F 21%"}, {"frequency_cm-1": 253, "symmetry": "B2 (∥ b)", "relative_intensity": 0, "raman_active": true, "kinetic_energy": "F 59%, O 41%"}, {"frequency_cm-1": 281, "symmetry": "B1 (∥ c)", "relative_intensity": 0, "raman_active": true, "kinetic_energy": "F 74%, O 26%"}, {"frequency_cm-1": 294, "symmetry": "B2 (∥ b)", "relative_intensity": 0, "raman_active": true, "kinetic_energy": "O 55%, F 37%"}, {"frequency_cm-1": 333, "symmetry": "A", "relative_intensity": null, "raman_active": true, "kinetic_energy": "F 53%, O 37%"}, {"frequency_cm-1": 334, "symmetry": "B3 (∥ a)", "relative_intensity": 7, "raman_active": true, "kinetic_energy": "F 51%, O 32%, P 16%"}, {"frequency_cm-1": 376, "symmetry": "A", "relative_intensity": null, "raman_active": true, "kinetic_energy": "O 49%, P 32%, F 19%"}, {"frequency_cm-1": 378, "symmetry": "B3 (∥ a)", "relative_intensity": 4, "raman_active": true, "kinetic_energy": "O 48%, P 33%, F 19%"}, {"frequency_cm-1": 383, "symmetry": "A", "relative_intensity": null, "raman_active": true, "kinetic_energy": "O 73%, F 24%"}, {"frequency_cm-1": 388, "symmetry": "B3 (∥ a)", "relative_intensity": 0, "raman_active": true, "kinetic_energy": "O 74%, F 24%"}, {"frequency_cm-1": 391, "symmetry": "B1 (∥ c)", "relative_intensity": 7, "raman_active": true, "kinetic_energy": "O 53%, F 34%"}, {"frequency_cm-1": 397, "symmetry": "B2 (∥ b)", "relative_intensity": 5, "raman_active": true, "kinetic_energy": "O 56%, F 32%"}, {"frequency_cm-1": 467, "symmetry": "B3 (∥ a)", "relative_intensity": 50, "raman_active": true, "kinetic_energy": "O 48%, P 41%"}, {"frequency_cm-1": 468, "symmetry": "A", "relative_intensity": null, "raman_active": true, "kinetic_energy": "O 46%, P 44%"}, {"frequency_cm-1": 487, "symmetry": "B2 (∥ b)", "relative_intensity": 13, "raman_active": true, "kinetic_energy": "O 69%, F 16%, P 16%"}, {"frequency_cm-1": 490, "symmetry": "B1 (∥ c)", "relative_intensity": 0, "raman_active": true, "kinetic_energy": "O 70%, P 15%"}, {"frequency_cm-1": 553, "symmetry": "B1 (∥ c)", "relative_intensity": 9, "raman_active": true, "kinetic_energy": "O 67%, P 28%"}, {"frequency_cm-1": 566, "symmetry": "B2 (∥ b)", "relative_intensity": 0, "raman_active": true, "kinetic_energy": "O 63%, P 31%"}, {"frequency_cm-1": 604, "symmetry": "A", "relative_intensity": null, "raman_active": true, "kinetic_energy": "O 44%, P 43%"}, {"frequency_cm-1": 607, "symmetry": "B3 (∥ a)", "relative_intensity": 6, "raman_active": true, "kinetic_energy": "O 44%, P 42%"}, {"frequency_cm-1": 772, "symmetry": "B1 (∥ c)", "relative_intensity": 13, "raman_active": true, "kinetic_energy": "P 78%, O 21%", "motion": "stretches P–O"}, {"frequency_cm-1": 785, "symmetry": "B2 (∥ b)", "relative_intensity": 2, "raman_active": true, "kinetic_energy": "P 74%, O 25%", "motion": "stretches P–O"}, {"frequency_cm-1": 910, "symmetry": "B2 (∥ b)", "relative_intensity": 48, "raman_active": true, "kinetic_energy": "F 63%, P 31%", "motion": "stretches P–F"}, {"frequency_cm-1": 911, "symmetry": "B1 (∥ c)", "relative_intensity": 1, "raman_active": true, "kinetic_energy": "F 62%, P 31%", "motion": "stretches P–F"}, {"frequency_cm-1": 956, "symmetry": "A", "relative_intensity": null, "raman_active": true, "kinetic_energy": "F 53%, P 39%", "motion": "stretches P–F"}, {"frequency_cm-1": 965, "symmetry": "B3 (∥ a)", "relative_intensity": 37, "raman_active": true, "kinetic_energy": "F 35%, O 33%, P 31%", "motion": "stretches P–O and P–F"}, {"frequency_cm-1": 970, "symmetry": "A", "relative_intensity": null, "raman_active": true, "kinetic_energy": "O 80%, P 16%", "motion": "stretches P–O"}, {"frequency_cm-1": 971, "symmetry": "B3 (∥ a)", "relative_intensity": 100, "raman_active": true, "kinetic_energy": "O 55%, P 25%, F 20%", "motion": "stretches P–O"}, {"frequency_cm-1": 1103, "symmetry": "B1 (∥ c)", "relative_intensity": 32, "raman_active": true, "kinetic_energy": "O 92%", "motion": "stretches P–O"}, {"frequency_cm-1": 1125, "symmetry": "B2 (∥ b)", "relative_intensity": 25, "raman_active": true, "kinetic_energy": "O 91%", "motion": "stretches P–O"}, {"frequency_cm-1": 1354, "symmetry": "B1 (∥ c)", "relative_intensity": 79, "raman_active": true, "kinetic_energy": "O 59%, P 40%", "motion": "stretches P–O"}, {"frequency_cm-1": 1375, "symmetry": "A", "relative_intensity": null, "raman_active": true, "kinetic_energy": "O 58%, P 41%", "motion": "stretches P–O"}, {"frequency_cm-1": 1399, "symmetry": "B3 (∥ a)", "relative_intensity": 2, "raman_active": true, "kinetic_energy": "O 58%, P 42%", "motion": "stretches P–O"}, {"frequency_cm-1": 1404, "symmetry": "B2 (∥ b)", "relative_intensity": 4, "raman_active": true, "kinetic_energy": "O 56%, P 44%", "motion": "stretches P–O"}]}, "structure": {"cell": {"a": 4.597, "b": 4.745, "c": 8.902}, "sites": [["P", "4a", 0.3104, 0.1588, 0.0941], ["O", "4a", 0.134, 0.2812, 0.9558], ["O", "4a", 0.2365, 0.2608, 0.2421], ["F", "4a", 0.2192, 0.158, 0.5698]], "relaxed_in": "r²SCAN+rVV10", "starting_structure": "a calculated one from the Open Quantum Materials Database"}, "ground_state": {"method": "r²SCAN+rVV10", "program": "dft", "energy_above_hull_meV_per_atom": 15, "magnetic_order": "none"}, "notes_on_the_results": {"notes": ["The Born charges, as means over directions and each element's atoms, are 3.56 for P, −1.38 for O and −0.81 for F. A line's dipole needn't follow from the mean Born charges, since their principal values run from −3.28 to −0.71 for O and from −1.33 to −0.52 for F.", "The remaining notes are on the crystal's structure and ground state.", "The crystal's relaxation moved far from the starting structure."]}, "run_times": {"this_property": ["r²SCAN+rVV10 finite-difference Γ-point phonons with their ground state (16 atoms, 48 k-points): 69 s on 16 vCPUs (Intel Xeon).", "r²SCAN DFPT permittivity and Born charges with their ground state (16 atoms, 48 k-points, further k-points of its own for the field's response): 12 s on 16 vCPUs (AMD EPYC).", "Together these used 22 vCPU-minutes."]}}